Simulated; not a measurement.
{"formula": "Sc5Mg2Fe2", "space_group": "Cmce", "property": "magnetic ordering temperature, exchange couplings and magnons", "method": {"name": "r²SCAN linear response, with a classical Monte Carlo", "program": "The DFT code and UppASD 6.0.2"}, "notes": ["The spins are turned slightly, with all the electrons free to relax, and the energy is mapped on E = −Σ J e·e over pairs of unit vectors, so a positive J favours parallel spins.", "The magnons are from linear spin-wave theory without anisotropy, and the long waves depend too much on distant couplings to be settled. The higher magnons would be broadened by the electrons' spin flips.", "The Curie–Weiss temperature is much rougher than an ordering temperature, and can have the wrong sign where couplings compete.", "A coupling's neighbours are the number of such pairs that an atom of its first site has, on average.", "An element's sites are numbered as they come in the structure.", "The remaining notes are on the crystal's structure and ground state.", "r²SCAN puts the magnetic metals Cr, Fe and Co too low in energy beside many of their compounds, so one that has been made can seem unstable, most of all where that element is among its competing phases.", "r²SCAN can give a metal moments that are too large, or that the real one lacks, and can choose the wrong order."], "caution": "Some of these results are doubtful; see the notes after them.", "structure": {"cell": {"a": 17.073, "b": 6.779, "c": 6.755}, "sites": [["Sc", "4a", 0, 0, 0], ["Sc", "16g", 0.1132, 0.1916, 0.3113], ["Mg", "8d", 0.235, 0, 0], ["Fe", "8f", 0, 0.1116, 0.6102]], "relaxed_in": "r²SCAN", "starting_structure": "a calculated one from the Alexandria database"}, "values": {"curie_temperature_K": 149, "mean_field_temperature_K": 483, "curie_weiss_temperature_K": 483, "model_keeps_the_order": true, "magnon_bandwidth_meV": 213, "mean_spins_by_hirshfeld_partitioning_μB": {"Fe": 1.93}, "chief_couplings": [{"pair": "Fe–Fe", "distance_Å": 2.12, "neighbours": 1, "J_meV": 68.2}, {"pair": "Fe–Fe", "distance_Å": 3.86, "neighbours": 2, "J_meV": 15.5}, {"pair": "Fe–Fe", "distance_Å": 3.88, "neighbours": 2, "J_meV": 12.6}, {"pair": "Fe–Fe", "distance_Å": 5.48, "neighbours": 2, "J_meV": -7.5}, {"pair": "Fe–Fe", "distance_Å": 5.93, "neighbours": 2, "J_meV": 7.7}, {"pair": "Fe–Fe", "distance_Å": 5.95, "neighbours": 2, "J_meV": 8.7}, {"pair": "Fe–Fe", "distance_Å": 6.78, "neighbours": 2, "J_meV": -5.1}, {"pair": "Fe–Fe", "distance_Å": 9.3, "neighbours": 4, "J_meV": -0.8}, {"pair": "Fe–Fe", "distance_Å": 9.3, "neighbours": 4, "J_meV": -0.2}]}, "ground_state": {"method": "r²SCAN", "program": "dft", "energy_above_hull_meV_per_atom": 107, "magnetic_order": "ferromagnetic", "kind_of_order_is_decided_in_this_method": false}, "notes_on_the_results": {"notes": ["In this calculation it is a metal. The moments on Sc1 (0.44 μB) and Sc2 (0.44 μB) count as induced, and not as spins. Induced moments are by Hirshfeld's partitioning. The spins of Fe are given the atoms' own moments, by Hirshfeld's partitioning, since the DFT code's figure for the moment that turns with each is much smaller, or of the other sign. The magnons depend on that choice, and are rough.", "All of one atom's couplings add up to: Fe +125 meV. The model fades them out between 12 and 24 Å, and each sum is of the faded ones, though the chief couplings are given whole.", "In the model this order is stable against every small turn, so no spiral, canting or other order lies lower.", "The order's stiffness depends on distant couplings, which fade out of the model between 12 and 24 Å, so the Monte Carlo's figure is rough.", "The response is on a k-mesh of 256 points, with a smearing of 0.1 eV.", "A metal's distant couplings converge slowly. In our test on 142 metals of up to 16 atoms, by the force theorem, a k-mesh 1.5 times as fine, with the couplings faded out by 36 Å, changed the mean-field temperature by a median 1%. It changed those stiffnesses and magnon speeds that we would give as values by a median 3%, and one in ten by over 14%, and it reversed the order's stability against small turns in 9 of the metals.", "The remaining notes are on the crystal's structure and ground state.", "The magnetic order is undecided, since the lowest states are too close to rank with confidence."]}, "run_times": {"this_property": ["r²SCAN single point (18 atoms, 36 k-points, spin-polarised, light settings): 40 s on 4 vCPUs (Intel Xeon).", "r²SCAN single point with exchange couplings (18 atoms, 256 k-points, spin-polarised): 15 min on 16 vCPUs (Intel Xeon).", "UppASD, classical Heisenberg Monte Carlo temperature scan with the model's ground state and spin waves (4 spins and 1,162 couplings per cell, supercells of some thousands of spins): 4.5 min on 2 vCPUs (AMD EPYC).", "Together these used 4.1 vCPU-hours."]}}